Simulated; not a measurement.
{"film": "TiAl", "face": "γ-TiAl(110)", "precursor": "TiF4", "co_reactants": ["Al(N(CH3)2)3", "H2"], "about": "A calculated cycle of thermal atomic layer deposition (ALD), in growth on one face of the film itself, so it says nothing of nucleation on another material. Its values are calculated, and use a measurement only where they say so. The precursor and the process may never have been tried, and volatility wasn't calculated. * marks an adsorbed species, (g) a gas and (s) a solid. Formulas show which atoms are joined, and no multiple bonds.", "caveat": "In rev-vdW-DF2's tests of this slab with Cl, CO and an adatom, a finer k-mesh than the energies' moved an energy of adsorption by up to 0.02 eV (1.3%), a wider cell (where the site was the same) by 0.02 eV (1.4%), and more held layers by 0.09 eV (6.0%), where the percentages are of those energies' mean size. The film is taken to be this form of the crystal, though it may grow in another, or be amorphous. The clean slab has no moment in rev-vdW-DF2, but r²SCAN+rVV10 has a magnetic state that is 5 meV an atom lower, which isn't used.", "series": ["Thermal ALD on γ-TiAl(110) with Al(N(CH3)2)3 and then H2, in which the metal's precursor changes", "Thermal ALD on γ-TiAl(110) from TiF4, in which the co-reactant changes", "Thermal ALD from TiF4 and Al(N(CH3)2)3 and then H2, in which the film or its face changes"], "conditions": "TiF4 at 10 Pa for 2 s, then Al(N(CH3)2)3 at 100 Pa for 10 s, then H2 at 100 Pa for 10 s, each followed by 5 s in vacuum. Single Al(N(CH3)2)3 units are in equilibrium with larger molecules, which are taken to land as such units with no barrier.", "method": {"slab": "The slab was cut from the crystal at rev-vdW-DF2's lattice (a = 2.808, c = 4.064 Å), and is 8.4 Å thick, with its lowest 57% of atoms held and Al outermost. Its indices are those of the usual four-atom cell, whose a is √2 times that one. In rev-vdW-DF2 it had the lowest surface energy, by only 1 to 3%, of 8 endings of 5 low-index faces that aren't polar, each in its smallest cell, at chemical potentials midway between those of the film's equilibria with its two neighbouring solids.", "dft": "Plane-wave PAW DFT in our DFT code. Each adsorbed fragment and each step was calculated alone on a slab about 11 to 14 Å wide. Learned potentials proposed poses and paths, and rev-vdW-DF2 gave the structures and the adsorbates' harmonic vibrations. r²SCAN+rVV10, optB88-vdW and RPBE are single points on those. optB88-vdW is close kin to rev-vdW-DF2, so their agreement shows little. RPBE has no dispersion, and can leave a molecule unbound on those structures, which acts as a false barrier to its landing, so its kinetics means little for bulky precursors. r²SCAN+rVV10 would make this slab a magnet, so for states with a moment it ran without spin, and rev-vdW-DF2's change with spin was added. ", "network": "The steps were listed by rule: the loss of each ligand, the scissions of small fragments, chosen transfers of H and of ligands, and the ways to volatile products. A step outside that list may be faster. A metal complex or silane that any of our cycles doses is taken only in the pose in which it lands, even where a step makes it on the face. Some have a form that is lower by 0.2 to about 2 eV, so such a step can be far too slow. A larger ligand breaks down only by the one or two routes that a rough search with the learned potential PET-MAD found easiest, and takes H in one order. That choice matters: for one Ru precursor, adding other cycles' carbon fragments cut the growth 7 to 600 times, and the precursor's own deposition thousands of times. The co-reactant by itself runs on all this cycle's steps, which depend on the precursor's ligands, so its own deposit, and whether growth counts as self-limited, can differ greatly between cycles on one face.", "rates": "Harmonic transition-state theory, on the adsorbates' own modes less a saddle's lowest, with those under 50 cm⁻¹ raised to that, and ideal gases with their full entropy. There's no tunnelling, and equivalent paths count once. Diffusion and a molecule's landing in its adsorbed state are assumed to have no barrier. An atom joins or leaves a solid, with no barrier, as a bare adatom. On a flat face a lone one usually lies well above the solid, so the last ligand may leave more easily at a real step or island. A metal atom can also do so with one of the face's O, as at a kink, and in a further run with one halogen. Either can give etching, which may or may not be real. Where DFT's layers of a compound film's own elements, or of Al or Zn, gather into islands, atoms also pass straight between those and the solids, which can speed etching as well as growth, though a step's values are a lone adatom's. Other atoms first have to leave theirs.", "simulation": "Our own mean-field rate equations, with 15 sites a nm² and nothing fitted to measurements, ran from the clean face for up to 100 cycles. Residues can go on building up for thousands, so even a growth that isn't marked as still changing may later fall, or stop. By-products never return, one with a metal, Si or B but no C or H leaves no faster than its vapour pressure in that functional allows (where it isn't also a reactant, and the calculated solids and 100 Pa of O2 can make it up; RPBE's is often many powers of ten above the others', and can give false etching), and the face keeps its structure. In a cycle, residues stay on top and block the face, and a solid that their chemical potentials favour is only noted. The precursor was also run by itself, on the steps that all its cycles on this face share, and once more with its metal's carbides, nitrides, oxides and phosphides free to grow and one atomic layer of the film within reach. Any carbon of its own can also become graphite, with no barrier, in a third such run, and in no other. In those three its own O, and its N except on a nitride, are crowded as its other fragments are. No other solid has a surface of its own, so the model can miss the growth of an oxide that ends a real window. The cycles ended sooner only where they repeated exactly, or were very slow to integrate. Any others are marked as still changing if their deposit varied by over 5% plus 0.005 atoms a nm² in the last 30, unless they swing. A swing's mean can depend on the time steps. The metal and each calculated compound of the film's two elements can grow, with no barrier to nucleation or to mixing, though a bare metal atom reaches a compound only through its pure solid, and one atomic layer of the earlier film can react in each cycle, or in the whole of a reactant's run by itself. Many windows rest on that depth. Bare foreign adatoms that are under 1e-20 a site name no solid, unless the face also holds islands of them, or bare carbon chains.", "crowding": "A fragment's binding weakens as in DFT's layers of it, or of one with the same two or more atoms other than H, and steeply beyond the densest, which a small cell can make too sharp for a large ligand. Any other, and NH3, is raised by the layer's spreading pressure times its van der Waals footprint, and if it's volatile by at most its binding. Any attraction in DFT's layers is left out, unless single atoms gather into islands. A gas with a calculated vapour pressure counts as volatile above 1e-4 Pa, a sharp switch that can itself start or stop the growth. Only this cycle's own layers lend their curves, so another cycle on this face may crowd the same fragment differently. A molecule that may lie on top of the layer takes almost no room, so one that evaporates slowly can pile up past a layer. A metal complex's saddle is raised as its reactants are, and any other by the mean of its two sides. There are no hydrogen bonds between unlike species, so NH3 and H2O are hindered too much. In 5678 of our rev-vdW-DF2 calculations of a fragment or a saddle in a layer of another, made after this rule was chosen, the mean rise was 0.52 eV, and 0.80 eV by this rule, whose mean error was 0.50 eV (77% of the rises' mean size). 40% of those layers were of O, CO, Cl or F, and 75% on pure metals. A full layer can jam, since a step's products need their whole size in it, which can give a false lack of growth. Growth can be very sensitive to those sizes: making one residue 7% smaller cut one cycle's a hundredfold, and giving fragments that differ only in H their own sizes, in place of one, moved some onsets by over 200 K, in several functionals alike. The model also assumes that H crowds only H, that bare metal atoms crowd only each other, that a co-reactant's own O, N, halogen, Si, B, Al or Zn species crowd only each other (but for O beside a halide or oxide precursor), and that all the rest crowd each other. In DFT's layers those groups do crowd each other. The assumption stands in for a real layer's defects and for reactions on top of it, so the groups' amounts can add up to more than a real face holds. One further run has a single group. Where a layer was calculated in two cells, and its lone fragment binds more strongly in the wider one than in the narrower, that gain is left out, as is any smaller repulsion."}, "checks_against_measurements": ["This model missed our pass mark against published processes (70% of each outcome right, and temperatures within 50 K, better than guessing their median and 75% in order). So did an earlier version, whose cases guided its changes. It ran at its own doses, on flat faces, and is fitted to no case, but wasn't built blind to any. Growth counted, self-limited or not, at any temperature that the paper tried, unless one foreign solid stayed favoured. The figures are rev-vdW-DF2's. Its new cases are too few for a pass. Of 6 processes that grew the metal, it grew it in 3, but all of those are just old cases with one more dose. In 6 that grew an oxide or a nitride, it grew no metal, but nothing else either. For 7 precursors, its temperatures of decomposition were a mean 219 K from the published ones (42% of the absolute temperature; +162 K with its sign), or 120 K (23%; +40 K) if their carbon can become graphite, against 85 K for guessing their median. Many of the published ones are only upper bounds, and one is disputed. On the old cases, which are no test of the changes, it grew the metal in 19 of the 24 that did (RPBE in 4, and rev-vdW-DF2 in 2 if every adsorbate crowds every other), and wrongly in 3 of the 11 that didn't. It was off by 78 K (16%; +58 K) in 18 lowest reported temperatures of growth, against 47 K for guessing, and by 267 K (50%; +255 K) in 8 of decomposition, or 126 K (24%; +37 K) with graphite, against 86 K. Temperatures outside 50 to 650 °C count as those ends, and without graphite 9 of the 15 precursors didn't decompose below 650 °C. Most of the processes that grew the metal burn the ligands of Ru, Rh or Ir, and none confirms the model's growth from a chloride, or of a silicide or an aluminide.", "Against the tabulated enthalpies of 26 whole reactions of 12 precursors (halides, carbonyls and RuO₄), for each molecule of precursor, the mean absolute error was 1.57 eV (47% of the mean size) in rev-vdW-DF2, 1.59 (47%) in r²SCAN+rVV10, 1.94 (57%) in optB88-vdW and 1.76 (52%) in RPBE. Every one was too far uphill in every method, so the methods' spread doesn't show this error. VASP repeated three of them in all but RPBE, and was a further 0.05 to 0.36 eV uphill (2% to 13% of the error). In rev-vdW-DF2, 93 differences between them of over 0.3 eV (5.1 on average) were 15% off, and 95% had the right sign. So rev-vdW-DF2 missed our pass mark (0.5 eV and 15%). For 3 that burn two precursors' ligands, the mean absolute error was 5.53 eV (8.9% of the mean size) in rev-vdW-DF2, 4.46 (7.1%) in r²SCAN+rVV10, 5.67 (9.1%) in optB88-vdW and 4.88 (7.8%) in RPBE. So rev-vdW-DF2 missed our pass mark (the same).", "Against 15 barriers of small molecules on Ru, Rh, Ir and NiAl, derived from measurements (three are those of functionals that match molecular beams, one of them RPBE), the mean absolute error was 0.41 eV (46% of the mean size) in rev-vdW-DF2, 0.50 (55%) in r²SCAN+rVV10, 0.35 (39%) in optB88-vdW and 0.16 (18%) in RPBE. On average rev-vdW-DF2 put the 7 from the gas 0.56 eV (77%) too low, the 5 splittings on the surface 0.29 eV (31%) too low and the 3 recombinations 0.28 eV (22%) too high. In rev-vdW-DF2, 29 differences between them of over 0.2 eV (0.87 on average) were 58% off, and 86% had the right sign. So rev-vdW-DF2 missed our pass mark (0.2 eV and 25%, with differences under 50% off and 85% right in sign). RPBE met it. Trends between faces are barely tested. No measured case had a halogen, a precursor or a large ligand, or was on Mo or a silicide.", "Against 9 binding energies of H, O and small molecules on Ru, Rh and Ir, derived from measurements, the mean absolute error was 0.33 eV (29% of the mean size) in rev-vdW-DF2, 0.49 (43%) in r²SCAN+rVV10, 0.33 (29%) in optB88-vdW and 0.29 (25%) in RPBE. In rev-vdW-DF2, all of them were too strong. RPBE's error is mostly that of NH₃ and two alkanes, which it binds too weakly or not at all. In rev-vdW-DF2, 7 differences between them of over 0.2 eV (0.61 on average) were 25% off, and 100% had the right sign. So rev-vdW-DF2 missed our pass mark (0.2 eV and 25%, with differences under 50% off and 85% right in sign). Trends between faces are barely tested. No measured case had a halogen, a precursor or a large ligand, or was on Mo or a compound."], "this_network": {"fragments": 68, "steps": {"with a saddle": 107, "with no saddle on their lowest proposed path": 3, "with an estimated top": 1, "dropped, since a fragment of theirs falls apart by itself": 1}, "layers": 16}, "how_steps_are_given": "Each functional's list is the reaction energy and the barrier (electronic, in eV), and log10 of the rate constant per second at 200, 300 and 400 °C. All are for the bare face, and count from reactants that lie apart, so crowding changes them. A rate is the constant times each reactant's coverage, and a landing's is for one site at its dose's pressure. The bonds and the prefactor are rev-vdW-DF2's, and the prefactor goes with the electronic barrier at 300 °C. The lists of fastest steps rank only scissions, chosen transfers and desorption, and not additions or most other reverse steps, which may be faster.", "cycle": {"simulation": "rev-vdW-DF2's at 400 °C", "outcome": "no growth of TiAl, with solid TiC favoured", "route": "A closed route for one unit of film, which doesn't run at any useful rate. It's pieced together from the commonest steps in any of that simulation's cycles, with a preference for taking up a co-reactant and for ordinary by-products. On balance this route takes up no H2.", "net": {"reaction": "7/6 [Al(N(CH3)2)3]2(g) + TiF4(g) → TiAl(s) + 4/3 AlF3(g) + 7 CH3NCH2(g) + 7/2 H2(g)", "electronic energy, and free energy at 200, 300 and 400 °C with each gas at 1 bar, in eV": {"rev-vdW-DF2": [12.27, 3.72, 2.21, 0.7], "r²SCAN+rVV10": [13.52, 4.97, 3.47, 1.96], "optB88-vdW": [12.64, 4.09, 2.59, 1.08], "RPBE": [9.37, 0.81, -0.69, -2.2]}, "agreement": "The functionals disagree on the sign at 300 °C, where they differ by up to 4.16 eV, or 186% of its mean size.", "by_other_methods": {"about": "Enthalpy at 298 K, partly from measurement. The gases and the solid's free atoms are in each method, in Gaussians, with rev-vdW-DF2's vibrations. The atoms condense by their elements' measured enthalpies of sublimation (CRC Handbook, 2000), and a compound forms from its elements in rev-vdW-DF2. It has no spin–orbit coupling, whose lowering of a heavy atom would put deposition further downhill. No rate or simulation uses it. Against the tabulated enthalpies of 12 reductions of gaseous halides and oxides by H₂, the mean absolute error was 0.46 eV (20% of the mean size) in ωB97M-V, 0.55 (23%) in ωB97M(2) and 0.35 (15%) in CCSD(T). So ωB97M-V missed our pass mark (0.5 eV and 15%). On the 26 reactions by which the slabs' methods were checked, the mean absolute error was 0.72 eV (21% of the mean size) in ωB97M-V, 0.85 (25%) in ωB97M(2) and 0.32 (9.4%) in CCSD(T). On the 3 that burn ligands, the mean absolute error was 1.68 eV (2.7% of the mean size) in ωB97M-V, 1.68 (2.7%) in ωB97M(2) and 0.32 (2.1%) in CCSD(T) (on the 1 that gave a value). No scored case had Rh or Ir.", "enthalpy_at_25_°C_eV": {"ωB97M-V": 11.31, "ωB97M(2)": 11.43}}}, "doses": [{"dose": "TiF4", "sum": "5/2 TiAl(s) + TiF4(g) → 7/6 Ti3Al(s) + 4/3 AlF3(g)", "steps": [{"step": "TiF4(g) → TiF4*", "rev-vdW-DF2": [-2.5, 0.0, 3.9, 3.8, 3.8], "r²SCAN+rVV10": [-2.9, 0.0, 3.9, 3.8, 3.8], "optB88-vdW": [-2.66, 0.0, 3.9, 3.8, 3.8], "RPBE": [-1.49, 0.0, 3.9, 3.8, 3.8]}, {"step": "3/2 TiAl(s) → 1/2 Ti3Al(s) + Al*", "times": "5/3", "reaction_energy_eV": {"rev-vdW-DF2": 0.91, "r²SCAN+rVV10": 1.05, "optB88-vdW": 0.88, "RPBE": 0.95}}, {"step": "TiF4* + Al* → TiF3* + AlF*", "note": "Its top is the highest of several saddles.", "rev-vdW-DF2": [0.04, 0.4, 8.6, 9.4, 9.9], "r²SCAN+rVV10": [0.05, 0.48, 7.8, 8.7, 9.3], "optB88-vdW": [0.06, 0.42, 8.4, 9.2, 9.7], "RPBE": [-0.15, 0.49, 7.6, 8.5, 9.2], "bonds_at_the_saddle": "Ti–F 1.97 Å, F–Al 2.32 Å", "log10_prefactor": 12.9}, {"step": "TiF3* → TiF2* + F*", "rev-vdW-DF2": [0.47, 0.72, 5.5, 6.9, 7.8], "r²SCAN+rVV10": [0.57, 0.88, 3.8, 5.5, 6.6], "optB88-vdW": [0.47, 0.72, 5.6, 6.9, 7.8], "RPBE": [0.46, 0.64, 6.4, 7.6, 8.4], "bonds_at_the_saddle": "Ti–F 3.17 Å", "log10_prefactor": 13.2}, {"step": "TiF2* → TiF* + F*", "rev-vdW-DF2": [0.84, 1.14, 0.9, 3.1, 4.5], "r²SCAN+rVV10": [0.99, 1.35, -1.3, 1.3, 3.0], "optB88-vdW": [0.85, 1.13, 1.1, 3.2, 4.6], "RPBE": [0.74, 1.11, 1.3, 3.4, 4.8], "bonds_at_the_saddle": "Ti–F 3.13 Å", "log10_prefactor": 13.1}, {"step": "TiF* → Ti* + F*", "rev-vdW-DF2": [0.75, 1.03, 1.3, 3.2, 4.5], "r²SCAN+rVV10": [0.87, 1.2, -0.5, 1.7, 3.3], "optB88-vdW": [0.73, 1.01, 1.6, 3.4, 4.7], "RPBE": [0.93, 1.14, 0.2, 2.3, 3.7], "bonds_at_the_saddle": "Ti–F 3.19 Å", "log10_prefactor": 12.3}, {"step": "Al* + F* → AlF*", "times": "1/3", "rev-vdW-DF2": [-0.82, 0.07, 11.9, 12.0, 12.1], "r²SCAN+rVV10": [-0.96, 0.08, 11.7, 11.9, 12.0], "optB88-vdW": [-0.81, 0.05, 12.0, 12.2, 12.2], "RPBE": [-0.95, 0.0, 13.0, 13.1, 13.0], "bonds_at_the_saddle": "Al–F 2.91 Å", "log10_prefactor": 12.6}, {"step": "AlF* + F* → AlF2*", "times": "4/3", "rev-vdW-DF2": [-0.42, 0.19, 10.6, 11.0, 11.3], "r²SCAN+rVV10": [-0.5, 0.23, 10.3, 10.7, 11.0], "optB88-vdW": [-0.43, 0.19, 10.7, 11.1, 11.3], "RPBE": [-0.46, 0.13, 11.3, 11.6, 11.8], "bonds_at_the_saddle": "Al–F 3.34 Å", "log10_prefactor": 12.7}, {"step": "AlF2* + F* → AlF3*", "times": "4/3", "rev-vdW-DF2": [-0.5, 0.21, 10.5, 10.9, 11.1], "r²SCAN+rVV10": [-0.6, 0.24, 10.1, 10.6, 10.9], "optB88-vdW": [-0.52, 0.2, 10.6, 10.9, 11.2], "RPBE": [-0.53, 0.15, 11.1, 11.4, 11.6], "bonds_at_the_saddle": "Al–F 3.05 Å", "log10_prefactor": 12.7}, {"step": "AlF3* → AlF3(g)", "times": "4/3", "rev-vdW-DF2": [2.18, 2.18, -5.8, -1.9, 0.8], "r²SCAN+rVV10": [2.48, 2.48, -9.0, -4.6, -1.5], "optB88-vdW": [2.21, 2.21, -6.1, -2.2, 0.6], "RPBE": [1.66, 1.66, -0.3, 2.7, 4.7], "log10_prefactor": 17.2}, {"step": "Ti* → Ti(s)", "reaction_energy_eV": {"rev-vdW-DF2": -0.58, "r²SCAN+rVV10": -0.61, "optB88-vdW": -0.57, "RPBE": -0.46}}, {"step": "3 Ti(s) + Al* → Ti3Al(s)", "times": "1/3", "reaction_energy_eV": {"rev-vdW-DF2": -1.37, "r²SCAN+rVV10": -1.55, "optB88-vdW": -1.34, "RPBE": -1.4}}]}, {"dose": "Al(N(CH3)2)3", "sum": "7/6 Ti3Al(s) + 7/6 [Al(N(CH3)2)3]2(g) → 7/2 TiAl(s) + 7 CH3NCH2(g) + 7/2 H2(g)", "steps": [{"step": "[Al(N(CH3)2)3]2(g) → 2 Al(N(CH3)2)3*", "times": "7/6", "rev-vdW-DF2": [-3.52, 0.0, 4.7, 4.6, 4.3], "r²SCAN+rVV10": [-3.7, 0.0, 4.7, 4.6, 4.5], "optB88-vdW": [-3.47, 0.0, 4.7, 4.6, 4.5], "RPBE": [-1.21, 0.0, -0.3, -1.7, -2.7]}, {"step": "Al(N(CH3)2)3* → Al(N(CH3)2)2* + N(CH3)2*", "times": "7/3", "rev-vdW-DF2": [-0.35, 0.6, 6.1, 7.2, 8.0], "r²SCAN+rVV10": [-0.31, 0.66, 5.4, 6.6, 7.5], "optB88-vdW": [-0.3, 0.62, 5.8, 6.9, 7.8], "RPBE": [-0.44, 0.61, 5.9, 7.1, 7.9], "bonds_at_the_saddle": "Al–N 2.90 Å", "log10_prefactor": 12.4}, {"step": "Al(N(CH3)2)2* → Al(N(CH3)2)* + N(CH3)2*", "times": "7/3", "rev-vdW-DF2": [0.62, 1.17, 2.4, 4.5, 6.0], "r²SCAN+rVV10": [0.71, 1.26, 1.4, 3.7, 5.3], "optB88-vdW": [0.65, 1.15, 2.6, 4.7, 6.2], "RPBE": [0.68, 0.98, 4.4, 6.2, 7.5], "bonds_at_the_saddle": "Al–N 3.39 Å", "log10_prefactor": 14.8}, {"step": "Al(N(CH3)2)* → Al* + N(CH3)2*", "times": "7/3", "rev-vdW-DF2": [0.44, 1.0, 3.6, 5.4, 6.7], "r²SCAN+rVV10": [0.55, 1.17, 1.8, 3.9, 5.4], "optB88-vdW": [0.43, 0.98, 3.8, 5.6, 6.9], "RPBE": [0.53, 0.96, 4.0, 5.7, 7.0], "bonds_at_the_saddle": "Al–N 3.49 Å", "log10_prefactor": 14.2}, {"step": "N(CH3)2* → CH3NCH2* + H*", "times": "7", "rev-vdW-DF2": [0.08, 1.21, 1.8, 3.8, 5.2], "r²SCAN+rVV10": [0.04, 1.27, 1.1, 3.2, 4.7], "optB88-vdW": [0.16, 1.28, 1.1, 3.2, 4.6], "RPBE": [0.51, 1.42, -0.4, 1.9, 3.6], "bonds_at_the_saddle": "C–H 1.54 Å", "log10_prefactor": 14.4}, {"step": "CH3NCH2* → CH3NCH2(g)", "times": "7", "rev-vdW-DF2": [1.55, 1.55, 2.1, 4.9, 6.9], "r²SCAN+rVV10": [1.66, 1.66, 1.0, 3.9, 6.0], "optB88-vdW": [1.52, 1.52, 2.4, 5.1, 7.0], "RPBE": [0.44, 0.44, 13.0, 13.1, 13.1], "log10_prefactor": 18.5}, {"step": "1/2 Ti3Al(s) + Al* → 3/2 TiAl(s)", "times": "7/3", "reaction_energy_eV": {"rev-vdW-DF2": -0.91, "r²SCAN+rVV10": -1.05, "optB88-vdW": -0.88, "RPBE": -0.95}}, {"step": "2 H* → H2*", "times": "7/2", "rev-vdW-DF2": [1.09, 1.64, -3.6, -0.4, 1.8], "r²SCAN+rVV10": [1.23, 1.78, -5.1, -1.7, 0.7], "optB88-vdW": [1.04, 1.61, -3.3, -0.1, 2.0], "RPBE": [0.81, 1.47, -1.8, 1.0, 3.1], "bonds_at_the_saddle": "H–H 0.78 Å", "log10_prefactor": 14.0}, {"step": "H2* → H2(g)", "times": "7/2", "rev-vdW-DF2": [0.05, 0.05, 11.7, 11.6, 11.5], "r²SCAN+rVV10": [0.04, 0.04, 11.8, 11.7, 11.6], "optB88-vdW": [0.06, 0.06, 11.6, 11.5, 11.5], "RPBE": [0.0, 0.0, 12.2, 12.0, 11.9], "log10_prefactor": 12.0}]}]}, "competing_reactions": {"fastest_steps_of_each_reactant_and_ligand": {"TiF4*": [{"step": "TiF4* + Al* → TiF3* + AlF*", "values": "as above"}, {"step": "Al(N(CH3)2)2* + TiF4* → Al(N(CH3)2)2F* + TiF3*", "rev-vdW-DF2": [0.38, 0.45, 8.0, 8.8, 9.4], "r²SCAN+rVV10": [0.41, 0.48, 7.7, 8.6, 9.2], "optB88-vdW": [0.36, 0.42, 8.3, 9.1, 9.7], "RPBE": [0.37, 0.59, 6.5, 7.7, 8.4], "bonds_at_the_saddle": "Ti–F 2.50 Å, Al–F 2.10 Å", "log10_prefactor": 12.8}, {"step": "TiF4* → TiF3* + F*", "rev-vdW-DF2": [0.86, 1.06, 2.3, 4.3, 5.7], "r²SCAN+rVV10": [1.01, 1.24, 0.4, 2.7, 4.3], "optB88-vdW": [0.87, 1.08, 2.2, 4.2, 5.6], "RPBE": [0.8, 1.0, 3.0, 4.8, 6.1], "bonds_at_the_saddle": "Ti–F 3.14 Å", "log10_prefactor": 13.6}, {"step": "TiF4* → TiF4(g)", "rev-vdW-DF2": [2.5, 2.5, -8.3, -3.8, -0.7], "r²SCAN+rVV10": [2.9, 2.9, -12.5, -7.2, -3.6], "optB88-vdW": [2.66, 2.66, -9.9, -5.1, -1.8], "RPBE": [1.49, 1.49, 2.5, 5.1, 6.9], "log10_prefactor": 18.2}], "Al(N(CH3)2)3*": [{"step": "Al(N(CH3)2)3* → Al(N(CH3)2)2* + N(CH3)2*", "values": "as above"}, {"step": "Al(N(CH3)2)3* + TiF4* → Al(N(CH3)2)3F* + TiF3*", "rev-vdW-DF2": [0.64, 1.23, 0.4, 2.7, 4.3], "r²SCAN+rVV10": [0.75, 1.32, -0.5, 1.9, 3.7], "optB88-vdW": [0.57, 1.17, 1.0, 3.2, 4.8], "RPBE": [0.67, 1.25, 0.2, 2.5, 4.2], "bonds_at_the_saddle": "Ti–F 3.00 Å, Al–F 2.08 Å", "log10_prefactor": 13.5}, {"step": "Al(N(CH3)2)3* → Al(N(CH3)2)3(g)", "rev-vdW-DF2": [2.71, 2.71, -8.3, -3.5, -0.1], "r²SCAN+rVV10": [2.9, 2.9, -10.4, -5.2, -1.6], "optB88-vdW": [2.75, 2.75, -8.8, -3.9, -0.4], "RPBE": [1.03, 1.03, 9.5, 11.3, 12.5], "log10_prefactor": 20.3}], "H2*": [{"step": "H2* → H2(g)", "values": "as above"}, {"step": "H2* → 2 H*", "rev-vdW-DF2": [-1.09, 0.55, 4.8, 5.8, 6.5], "r²SCAN+rVV10": [-1.23, 0.55, 4.8, 5.8, 6.5], "optB88-vdW": [-1.04, 0.57, 4.6, 5.6, 6.3], "RPBE": [-0.81, 0.66, 3.6, 4.8, 5.6], "bonds_at_the_saddle": "H–H 0.78 Å", "log10_prefactor": 10.6}, {"step": "H2* + F* → HF* + H*", "note": "Its top isn't a converged saddle, but is held where a learned potential's was.", "rev-vdW-DF2": [0.68, 1.21, -1.8, 0.5, 2.0], "r²SCAN+rVV10": [0.63, 1.18, -1.5, 0.7, 2.3], "optB88-vdW": [0.81, 1.33, -3.1, -0.6, 1.2], "RPBE": [0.63, 1.22, -1.9, 0.4, 2.0], "log10_prefactor": 11.1}], "N(CH3)2*": [{"step": "N(CH3)2* → CH3NCH2* + H*", "values": "as above"}, {"step": "N(CH3)2* → CH3N* + CH3*", "rev-vdW-DF2": [-0.42, 1.88, -5.5, -2.1, 0.2], "r²SCAN+rVV10": [-0.47, 1.97, -6.5, -3.0, -0.5], "optB88-vdW": [-0.47, 1.84, -5.1, -1.8, 0.5], "RPBE": [-0.35, 1.95, -6.3, -2.8, -0.4], "bonds_at_the_saddle": "C–N 2.12 Å", "log10_prefactor": 14.4}]}, "the_precursor_alone": {"about": "One dose and purge of the precursor on the clean face at 400 °C, in rev-vdW-DF2's simulation.", "gases_given_off_less_taken_up_per_nm2": {"TiF3(g)": 20, "TiF4(g)": -16, "AlF(g)": 2.4, "AlF3(g)": 0.27}, "left_on_each_nm2": {"Al*": 0.27, "F*": 0.17, "TiF4*": 0.12, "AlF*": 0.091}, "one_of_its_routes": "1/4 TiAl(s) + TiF4(g) → 5/4 TiF3(g) + 1/4 AlF(g)", "steps": [{"step": "TiF4(g) → TiF4*", "values": "as above"}, {"step": "TiF4* → TiF3* + F*", "values": "as above"}, {"step": "TiF3* → TiF3(g)", "times": "5/4", "rev-vdW-DF2": [2.68, 2.68, -9.5, -4.7, -1.4], "r²SCAN+rVV10": [2.85, 2.85, -11.4, -6.3, -2.7], "optB88-vdW": [2.74, 2.74, -10.2, -5.3, -1.8], "RPBE": [1.83, 1.83, -0.5, 2.7, 5.0], "log10_prefactor": 18.8}, {"step": "TiAl(s) → Ti(s) + Al*", "times": "1/4", "reaction_energy_eV": {"rev-vdW-DF2": 1.06, "r²SCAN+rVV10": 1.22, "optB88-vdW": 1.03, "RPBE": 1.1}}, {"step": "Ti(s) → Ti*", "times": "1/4", "reaction_energy_eV": {"rev-vdW-DF2": 0.58, "r²SCAN+rVV10": 0.61, "optB88-vdW": 0.57, "RPBE": 0.46}}, {"step": "Al* + F* → AlF*", "times": "1/4", "values": "as above"}, {"step": "AlF* → AlF(g)", "times": "1/4", "rev-vdW-DF2": [2.1, 2.1, -6.1, -2.4, 0.2], "r²SCAN+rVV10": [2.62, 2.62, -11.6, -6.9, -3.7], "optB88-vdW": [2.02, 2.02, -5.3, -1.7, 0.8], "RPBE": [1.89, 1.89, -3.8, -0.5, 1.8], "log10_prefactor": 16.1}, {"step": "Ti* + F* → TiF*", "times": "1/4", "rev-vdW-DF2": [-0.75, 0.28, 9.9, 10.5, 10.8], "r²SCAN+rVV10": [-0.87, 0.33, 9.4, 10.0, 10.4], "optB88-vdW": [-0.73, 0.27, 10.0, 10.5, 10.9], "RPBE": [-0.93, 0.2, 10.7, 11.1, 11.4], "bonds_at_the_saddle": "Ti–F 3.19 Å", "log10_prefactor": 12.9}, {"step": "TiF* + F* → TiF2*", "times": "1/4", "rev-vdW-DF2": [-0.84, 0.3, 8.8, 9.4, 9.8], "r²SCAN+rVV10": [-0.99, 0.36, 8.2, 8.9, 9.3], "optB88-vdW": [-0.85, 0.28, 9.1, 9.6, 9.9], "RPBE": [-0.74, 0.37, 8.1, 8.8, 9.3], "bonds_at_the_saddle": "Ti–F 3.13 Å", "log10_prefactor": 12.0}, {"step": "TiF2* + F* → TiF3*", "times": "1/4", "rev-vdW-DF2": [-0.47, 0.26, 10.1, 10.6, 10.9], "r²SCAN+rVV10": [-0.57, 0.32, 9.4, 10.0, 10.4], "optB88-vdW": [-0.47, 0.25, 10.2, 10.6, 11.0], "RPBE": [-0.46, 0.18, 10.9, 11.2, 11.5], "bonds_at_the_saddle": "Ti–F 3.17 Å", "log10_prefactor": 12.8}]}, "by_thermodynamics": {"about": "Each reactant's most favourable overall reaction by itself or with the film, whatever its rate, among the calculated solids and this network's gases, by rev-vdW-DF2's free energy at 300 °C.", "TiF4": {"reaction": "5/2 TiAl(s) + TiF4(g) → 7/6 Ti3Al(s) + 4/3 AlF3(s)", "electronic energy, and free energy at 200, 300 and 400 °C with each gas at 1 bar, in eV": {"rev-vdW-DF2": [-2.31, -1.17, -0.95, -0.74], "r²SCAN+rVV10": [-2.84, -1.7, -1.48, -1.27], "optB88-vdW": [-2.74, -1.61, -1.39, -1.17], "RPBE": [-0.8, 0.34, 0.56, 0.78]}, "agreement": "The functionals disagree on the sign at 300 °C, where they differ by up to 2.04 eV, or 186% of its mean size."}, "Al(N(CH3)2)3": {"reaction": "86 TiAl(s) + [Al(N(CH3)2)3]2(g) → 44 TiAl2(s) + 6 Ti2N(s) + 18 TiH2(s) + 12 TiC(s)", "electronic energy, and free energy at 200, 300 and 400 °C with each gas at 1 bar, in eV": {"rev-vdW-DF2": [-54.39, -52.74, -51.76, -50.84], "r²SCAN+rVV10": [-57.4, -55.75, -54.76, -53.85], "optB88-vdW": [-54.2, -52.55, -51.57, -50.66], "RPBE": [-40.9, -39.25, -38.27, -37.35]}, "agreement": "The functionals agree on the sign at 300 °C, where they differ by up to 16.49 eV, or 34% of its mean size."}, "H2": {"reaction": "2 TiAl(s) + H2(g) → TiAl2(s) + TiH2(s)", "electronic energy, and free energy at 200, 300 and 400 °C with each gas at 1 bar, in eV": {"rev-vdW-DF2": [-1.23, -0.45, -0.31, -0.16], "r²SCAN+rVV10": [-1.34, -0.57, -0.42, -0.27], "optB88-vdW": [-1.23, -0.45, -0.31, -0.16], "RPBE": [-0.86, -0.08, 0.07, 0.22]}, "agreement": "The functionals disagree on the sign at 300 °C, where they differ by up to 0.49 eV, or 177% of its mean size."}}, "decomposition_in_the_gas": {"method": "Single points in Gaussian bases in our DFT code, on PBE0-D3(BJ) structures, for the single steps that a search with the learned potential OrbMol-v2 found likeliest. Saddles have transition-state theory's rates, and bonds that break without one a ceiling, from rejoining at every collision. The rates are for 10 Pa of the vapour in 100 Pa of N2, and are forward ones alone, so less is lost where the products rejoin. Surfaces, chains and routes of several steps aren't counted, and can be far faster. Against 5 measured rates of silanes' and aluminium alkyls' eliminations at high pressure, the rates were off by a mean factor of 18.1 in ωB97M-V, 19.8 in PBE0-D3(BJ) and 86.0 in r²SCAN-D4. As free-energy barriers, in ωB97M-V, 8 differences between them of over 0.2 eV (0.68 on average) were 29% off, and 100% had the right sign. So ωB97M-V missed our pass mark (tenfold, with differences under 50% off and 85% right in sign). No transition metal's rate was checked, nor the slowing at low pressure. These rates aren't in the simulation.", "TiF4": {"fastest_at_400_°C": "TiF4 → TiF3 + F", "log10 of a ceiling on the calculated channels' forward rate per second at 200, 300 and 400 °C": {"ωB97M-V": [-42.3, -32.2, -25.2], "PBE0-D3(BJ)": [-42.5, -32.3, -25.3], "r²SCAN-D4": [-46.8, -35.9, -28.3], "ωB97M(2)": [-43.5, -33.2, -26.0], "CCSD(T)": [-43.4, -33.1, -26.0]}}, "Al(N(CH3)2)3": {"fastest_at_400_°C": "Al(N(CH3)2)3 → AlH(N(CH3)2)2 + CH3NCH2", "doubts": ["These are the rates of the route through single Al(N(CH3)2)3 alone, and neither the vapour's rate nor a ceiling on it: at 300 °C it's mostly oligomers, which may decompose far faster by themselves.", "Some of these results are doubtful; see the notes after them."], "log10 of the calculated channels' forward rate per second at 200, 300 and 400 °C": {"ωB97M-V": [-10.5, -5.0, -1.2], "PBE0-D3(BJ)": [-9.6, -4.3, -0.5], "r²SCAN-D4": [-8.3, -3.2, 0.4], "ωB97M(2)": [-10.5, -5.0, -1.2], "CCSD(T)": [-10.8, -5.3, -1.4]}, "notes_on_the_results": {"doubts": ["The splitting of Al2(N(CH3)2)6 isn't counted as decomposition. In ωB97M-V, under 0.1% of the formula units in 10 Pa are single Al(N(CH3)2)3 at 100 °C, and 16.8% at 400 °C. The total lacks their reactions with each other, and the oligomers' own channels."]}}, "H2": {"fastest_at_400_°C": "H2 → 2 H", "log10 of a ceiling on the calculated channels' forward rate per second at 200, 300 and 400 °C": {"ωB97M-V": [-39.8, -31.6, -25.8], "PBE0-D3(BJ)": [-38.0, -30.1, -24.5], "r²SCAN-D4": [-39.4, -31.3, -25.6], "ωB97M(2)": [-39.8, -31.6, -25.8], "CCSD(T)": [-40.2, -31.9, -26.1]}}}}, "simulated_growth": {"about": "Simulated every 25 °C. Growth is the metal's atoms a nm² in the last cycle, and counts from 0.15. It's unlimited, as in chemical vapour deposition, if it's over 30 or if a dose of the precursor by itself still deposits over a quarter as much after 200 to 1,900 s of it, on the shared steps, which lack any traps or routes that this cycle's add. That deposit may then still be changing, by tenfold or more. What one reactant deposits otherwise is named at about that share, and etching is a net loss of the metal. Such rates assume an endless supply of gas. Self-limited growth needn't be saturated, since the cycle may clear the residues that stop a reactant by itself. A window is where growth is self-limited, the metal's share of the deposit is within 9 at.% of the film's, the precursor doesn't go on depositing with its residues, and no foreign solid is named. One is named only if it's favoured at the end of every dose (in unlimited growth, of the precursor's), among the elements and the incomplete set of compounds, nearly all binary, that were calculated. The face also has to hold over one atom a nm² of each of its foreign elements, even if only in whole ligands, so a solid may be favoured within a window too. Of several, the one that gains most for each of its atoms is named, though another may be more stable. Where the cycles swing, and no solid passes that test in all of them, one that passes it in over half of them is named. All four functionals put every checked deposition from a halide, a carbonyl or RuO4 too far uphill, by about half of its enthalpy's mean size, so a lack of growth, or etching, may be false even where they agree.", "doubt": "AlF or AlF3 or TiF3 leaves as fast as its vapour pressure in the model allows at 275 to 300 and 375 to 425 °C in rev-vdW-DF2; 375 to 450 and 500 to 575 °C in r²SCAN+rVV10; 325 to 350 and 450 to 475 °C in optB88-vdW. That rate is an upper bound, and the pressure can be several powers of ten off, so any etching, onset or end of growth there is unsure. Up to 400 °C the film is etched as TiF3 in only some functionals (225 to 400 °C in RPBE), so that may be their error. At 225 °C that gas's vapour pressure is about 1e-8 Pa in rev-vdW-DF2, 1e-12 Pa in r²SCAN+rVV10, 1e-10 Pa in optB88-vdW and 1e1 Pa in RPBE. Near or below the simulated amounts of C* and N*, DFT's layers rebuild the face or react, so their saturation is unsure, and a real face may go on reacting.", "rev-vdW-DF2": {"outcomes": {"50 to 450 °C": "no growth of TiAl, with solid TiC favoured", "475 °C": "etching, with solid TiN favoured; a dose converts or removes nearly all of the main solid within reach, so the amounts may depend on that assumed depth", "500 to 650 °C": "etching, with solid C favoured; a dose converts or removes nearly all of the main solid within reach, so the amounts may depend on that assumed depth"}, "°C": [100, 150, 200, 250, 300, 350, 400], "Ti in a cycle": [0, 0.025, 0.013, 0.023, 0, -0.0084, -0.0077], "Al in a cycle": [0, -0.032, 0, 0.0079, 0, -0.013, -0.0086], "Ti from the precursor alone": [0, 0, 0, -0.0072, -0.14, "etches all within reach", "etches all within reach"], "still_changing_in_the_last_cycle": "175, 350 to 375 and 450 °C", "earlier_cycles_that_did_grow_where_the_last_doesn't,_if_ten_or_more": {"175 °C": 18}, "at_400_°C_where_the_cycles_give_no_growth": {"left_on_each_nm2": {"C*": 12, "N*": 7.5, "Ti*": 0.3}}}, "r²SCAN+rVV10": {"outcomes": {"50 to 500 °C": "no growth of TiAl, with solid TiC favoured", "525 °C": "etching, with solid TiC favoured", "550 °C": "etching, with solid TiN favoured", "575 °C": "etching, with solid TiN favoured; a dose converts or removes nearly all of the main solid within reach, so the amounts may depend on that assumed depth", "600 to 650 °C": "etching, with solid C favoured; a dose converts or removes nearly all of the main solid within reach, so the amounts may depend on that assumed depth"}, "°C": [100, 150, 200, 250, 300, 350, 400], "Ti in a cycle": [0, 0, 0.011, 0.026, 0.024, 0.015, 0.0058], "Al in a cycle": [0, 0, -0.015, 0.017, 0.035, 0.016, 0], "Ti from the precursor alone": [0, 0, 0, 0, -0.0075, 0], "still_changing_in_the_last_cycle": "525 and 575 °C", "earlier_cycles_that_did_grow_where_the_last_doesn't,_if_ten_or_more": {"250 °C": 17}, "where_the_layer_swings_from_cycle_to_cycle_so_that_the_last_ones'_mean_is_given": "550 °C", "at_400_°C_where_the_cycles_give_no_growth": {"left_on_each_nm2": {"C*": 12, "N*": 9.2, "H*": 0.26, "Ti*": 0.069}, "most_limiting_step": "None was confirmed. Making C2H2* → C2H2(g) ten times faster both ways raises the growth a few cycles later from 0.0057 to 0.01, the most of 30 tried that pile up no residue, but that gain fades. Over the last 20 of 200 more cycles the mean growth is -0.074 with that haste, and -0.098 without. No other step was followed so long."}}, "optB88-vdW": {"outcomes": {"50 to 475 °C": "no growth of TiAl, with solid TiC favoured", "500 to 650 °C": "etching, with solid C favoured; a dose converts or removes nearly all of the main solid within reach, so the amounts may depend on that assumed depth"}, "°C": [100, 150, 200, 250, 300, 350, 400], "Ti in a cycle": [0, 0.022, 0.018, 0.048, 0.024, 0, 0], "Al in a cycle": [0, -0.03, 0, 0.016, 0.0084, 0, 0], "Ti from the precursor alone": [0, 0, 0, -0.05, 0, "etches all within reach", "etches all within reach"], "at_400_°C_where_the_cycles_give_no_growth": {"left_on_each_nm2": {"C*": 12, "N*": 6.5, "Ti*": 0.37}, "most_limiting_step": "CH3NCH2* → CH3NCH2(g), in the dose and purge of Al(N(CH3)2)3. Its barrier on the bare face is 1.52 eV. Made ten times faster both ways, it raises the growth a few cycles later from -0.00024 to 0.0021, the most of 37 tried that pile up no residue. Over the last 20 of 200 more cycles the mean growth is 0.0021 with that haste, and -0.00032 without."}}, "RPBE": {"outcomes": {"50 to 100 °C": "no growth of TiAl, with solid TiC favoured", "125 °C": "no growth of TiAl, with solid TiH favoured", "150 to 200 °C": "no growth of TiAl", "225 to 325 °C": "etching, with solid TiC favoured", "350 to 400 °C": "etching, with solid C favoured; a dose converts or removes nearly all of the main solid within reach, so the amounts may depend on that assumed depth", "425 to 525 °C": "etching; a dose converts or removes nearly all of the main solid within reach, so the amounts may depend on that assumed depth", "550 to 650 °C": "etching; a dose converts or removes nearly all of the main solid within reach, so the amounts may depend on that assumed depth; the co-reactant by itself, from the clean face, goes on depositing its own metal"}, "°C": [100, 150, 200, 250, 300, 350, 400], "Ti in a cycle": [0.0074, 0.081, -0.026, -0.55, -2.2, -7.5, -7.5], "Al in a cycle": [0, 0, -0.026, -0.55, -2.2, -7.5, -7.5], "Ti from the precursor alone": [0, -0.0083, -0.052, "etches all within reach", "etches all within reach", "etches all within reach", "etches all within reach"], "still_changing_in_the_last_cycle": "100 and 225 °C", "where_the_film_loses_almost_only_Al,_which_can't_last": "50 °C", "earlier_cycles_that_did_grow_where_the_last_doesn't,_if_ten_or_more": {"125 °C": 10, "150 °C": 16}, "at_200_°C_where_the_cycles_give_no_growth": {"left_on_each_nm2": {"C*": 0.63, "H*": 0.5, "N*": 0.44, "Al(N(CH3)2)2*": 0.24}}}, "rev-vdW-DF2, if every adsorbate crowds every other": {"50 to 75 °C": "no growth of TiAl, with solid AlF3 favoured", "100 to 150 °C": "no growth of TiAl", "175 to 475 °C": "no growth of TiAl, with solid TiC favoured", "500 °C": "etching, with solid TiC favoured", "525 °C": "etching, with solid C favoured; a dose converts or removes nearly all of the main solid within reach, so the amounts may depend on that assumed depth", "550 to 625 °C": "etching; a dose converts or removes nearly all of the main solid within reach, so the amounts may depend on that assumed depth", "650 °C": "etching; a dose converts or removes nearly all of the main solid within reach, so the amounts may depend on that assumed depth; the co-reactant by itself, from the clean face, goes on depositing its own metal"}, "rev-vdW-DF2, if a metal atom can join or leave the film with one halogen, as at a kink": {"50 to 425 °C": "no growth of TiAl, with solid TiC favoured", "450 °C": "etching, with solid TiC favoured", "475 °C": "etching, with solid TiC favoured; a dose converts or removes nearly all of the main solid within reach, so the amounts may depend on that assumed depth", "500 to 650 °C": "etching, with solid C favoured; a dose converts or removes nearly all of the main solid within reach, so the amounts may depend on that assumed depth"}}, "one_simulated_cycle": {"about": "Cycle 100 of rev-vdW-DF2's simulation at 400 °C, on each nm². Only the largest amounts are given.", "doses": [{"dose": "TiF4", "gases_given_off_less_taken_up": {"TiF3(g)": 0.51, "TiF4(g)": -0.51, "AlF3(g)": 0.14, "AlF(g)": 0.059, "H2(g)": 0.007}, "left_after_its_purge": {"C*": 12, "N*": 7.5, "Ti*": 0.48}, "change_in_solids": {"TiAl(s)": -0.16}}, {"dose": "Al(N(CH3)2)3", "gases_given_off_less_taken_up": {"CH3NCH2(g)": 1.8, "AlH(N(CH3)2)2(g)": 1.2, "[Al(N(CH3)2)3]2(g)": -0.85, "H2(g)": 0.32, "Al(N(CH3)2)3(g)": 0.26, "C2H2(g)": 0.0075}, "left_after_its_purge": {"C*": 12, "N*": 7.5, "Ti*": 0.3}, "change_in_solids": {"TiAl(s)": 0.15}}, {"dose": "H2", "gases_given_off_less_taken_up": {"H2(g)": -0.017, "C2H2(g)": 0.0097}, "left_after_its_purge": {"C*": 12, "N*": 7.5, "Ti*": 0.3}, "change_in_solids": {}}], "atoms_still_piling_up_in_each_cycle": {"N": 0.018}}, "simulated_window_up_to_400_°C": {"rev-vdW-DF2": "none", "r²SCAN+rVV10": "none", "optB88-vdW": "none", "RPBE": "none", "agreement": "No functional has one.", "rev-vdW-DF2, if every adsorbate crowds every other": "none", "rev-vdW-DF2, if a metal atom can join or leave the film with one halogen, as at a kink": "none"}}